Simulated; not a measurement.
{"formula": "NaSr3UO6", "space_group": "R-3c", "property": "magnetic ordering temperature, exchange couplings and magnons", "method": {"name": "r²SCAN+U (U = 1 eV on uranium) fit to collinear orders' energies, with a classical Monte Carlo", "program": "The DFT code and UppASD 6.0.2", "known_error": "Our tests had too few crystals with such spins to give its error."}, "notes": ["These values belong to the calculated collinear order, which may well not be the real one, and another order would have others.", "The couplings are from the energies of collinear orders, with the relaxed crystal held. 10 runs were made, in cells of up to 44 atoms. The k-meshes have 16 to 32 points.", "The Curie–Weiss temperature is much rougher than an ordering temperature, and can have the wrong sign where couplings compete.", "With the same couplings, quantum spins S would have mean-field and Curie–Weiss temperatures (S + 1)/S times as large as these classical ones.", "With a U the couplings and magnons may still be too strong. Classical spins order too low, which can hide that in the temperature.", "The remaining notes are on the crystal's structure and ground state.", "The ground state's moments on uranium are the spins alone, without the orbital moments that spin–orbit coupling brings. The real moments on uranium, and their order, may be quite different, or they may vanish.", "In our tests on UO₂, CeO₂ and CeF₃, the gap in r²SCAN+U was about 1 to 3 eV too narrow (against the measured gaps in Chen and Kaltsoyannis, J. Phys. Chem. C 126, 11426, 2022; Lukens et al., Chemical Science, 2023; and Itoh et al., Journal of Luminescence, 2009).", "With spin–orbit coupling a gap in r²SCAN+U is usually too narrow, so it needn't be nearer the real one than the gap without.", "r²SCAN+U can choose the wrong magnetic order, or give one to a crystal that really has none."], "caution": "Some of these results are doubtful; see the notes after them.", "structure": {"cell": {"a": 10.142, "c": 11.822}, "sites": [["Na", "6a", 0, 0, 0.25], ["Sr", "18e", 0.3433, 0, 0.25], ["U", "6b", 0, 0, 0], ["O", "36f", 0.0343, 0.1897, 0.3969]], "relaxed_in": "r²SCAN+U (U = 1 eV on uranium)", "starting_structure": "a guess, made by putting other elements into another crystal's structure, and relaxing or resizing it with learned potentials"}, "values": {"curie_temperature_K": null}, "ground_state": {"method": "r²SCAN+U", "program": "dft", "energy_above_hull_meV_per_atom": 0, "magnetic_order": "ferromagnetic", "kind_of_order_is_decided_in_this_method": false}, "notes_on_the_results": {"notes": ["Because of the f moments of U, none of the figures below is given as a value.", "They are fitted to E = −Σ J e·e over pairs of unit vectors, so a positive J favours parallel spins. There are 3 couplings, out to 7.1 Å, which take in those of longer bonds. The fit misses the energies by 0.00 meV per spin, where those energies span 0.17 meV per spin. The spins are U 1.0 μB, by the orders' net moments. Spin–orbit coupling is left out, and the functional describes the f moments of U badly, so what follows may be far from the truth. One of the orders lies 0.17 meV per spin below the calculated order.", "The chief couplings in meV, each with the first atom's number of such neighbours: U–U −0.01 (2 at 5.91 Å), 0.00 (6 at 6.18 Å), −0.02 (6 at 7.06 Å).", "All of one atom's couplings add up to: U −0.19 meV.", "Cooled in UppASD, the model ends in a spiral with a period of about 8.4 Å, 0.17 meV per spin below this order. In that state the U–U pairs at 5.91 Å that are parallel in this order have a mean cosine of −0.27, and the U–U pairs at 7.06 Å that are parallel in this order have a mean cosine of −0.98.", "In a classical Monte Carlo (UppASD) the cooled state orders at 0.40 K, against 0.55 K in mean field. That state isn't the collinear order that was calculated. The Curie–Weiss temperature is −0.75 K for these classical spins.", "The remaining notes are on the crystal's structure and ground state.", "The magnetic order is undecided, since the lowest states are too close to rank with confidence.", "The gap depends on the order: in r²SCAN+U and on the same k-points, another state, with opposed spins and no net moment, has a gap that is 0.11 eV wider."]}, "run_times": {"this_property": ["r²SCAN+U single point, 2 runs (22 atoms, 32 k-points, spin-polarised): 48 to 54 s each on 4 vCPUs (Intel Xeon).", "r²SCAN+U single point, 8 runs (44 atoms, 16 k-points, spin-polarised): 27 to 80 s each on 16 vCPUs (Intel Xeon), summing to 6.2 min.", "UppASD, classical Heisenberg Monte Carlo temperature scan with the model's ground state (2 spins and 14 couplings per cell, supercells of some thousands of spins): 51 s on 16 vCPUs (Intel Xeon).", "Together these used 2.0 vCPU-hours."]}}